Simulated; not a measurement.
{"formula": "Sr2PdInO6", "space_group": "P2_1/c", "property": "magnetic ground state among collinear orders", "method": {"name": "r²SCAN", "program": "dft", "known_error": "On oxides and halides that come out as metals without a U in our tests, it told rightly whether a magnet has a net moment or is an antiferromagnet in 25 of 44, and gave moments to 32 of 38 that have no magnetic order. Its competing phases and elements may have used any of our builds. Put on one zero, their energies agreed within 0.13 meV per atom in nine of ten, but about one magnetic run in fifty ended in another state."}, "notes": ["The moments are spins alone, and a site's is that within a sphere whose radius is about 0.4 of its atom's shortest bond.", "A label such as O1 counts that element's sites, in the structure's order.", "Without a U, r²SCAN can turn an insulating oxide or halide with moments into a metal.", "r²SCAN can give a metal moments that are too large, or that the real one lacks, and can choose the wrong order."], "caution": "Some of these results are doubtful; see the notes after them.", "values": {"magnetic_order": "ferromagnetic", "kind_of_order_is_decided_in_this_method": true, "net_moment_μB_per_formula_unit": 1.0, "magnetisation_T": 0.089, "site_moments_μB": {"Pd": 0.28, "O1": 0.11, "O2": 0.1, "O3": 0.1}, "spin_polarisation_at_fermi_level_percent": -92, "whole_band_gap_of_the_insulating_spin_eV": 1.45, "list_of_orders": [{"order": "parallel spins", "energy_meV_per_magnetic_atom": 0}, {"order": "spins opposed in all of the Pd–Pd pairs at 5.69 Å and 1/4 at 5.71 Å", "energy_meV_per_magnetic_atom": 12.2}, {"order": "spins opposed in half of the Pd–Pd pairs at 5.69 Å and 1/4 at 5.71 Å", "energy_meV_per_magnetic_atom": 13.3}, {"order": "spins opposed in none of the Pd–Pd pairs at 5.69 Å and 3/4 at 5.71 Å", "energy_meV_per_magnetic_atom": 13.5}]}, "structure": {"cell": {"a": 5.701, "b": 5.711, "c": 9.833, "beta": 125.1}, "sites": [["Sr", "4e", 0.2418, 0.0368, 0.7494], ["Pd", "2a", 0, 0, 0], ["In", "2d", 0.5, 0, 0.5], ["O", "4e", 0.1621, 0.2216, 0.4608], ["O", "4e", 0.2383, 0.7046, 0.461], ["O", "4e", 0.3146, 0.0142, 0.2405]], "relaxed_in": "r²SCAN", "starting_structure": "a calculated one from the Alexandria database"}, "ground_state": {"method": "r²SCAN", "program": "dft", "energy_above_hull_meV_per_atom": 64}, "notes_on_the_results": {"notes": ["By their coarse meshes of k-points, the list's energies can be several meV off.", "The polarisation is averaged over about 0.1 eV, and is negative since it favours the minority spin.", "This is the lowest state found from ten collinear starts. The list's distances and energies, per Pd, are from rougher runs with fewer k-points, on the structure relaxed from parallel spins. With the two compared states relaxed and with the full k-points, the best other state lies 10.9 meV per Pd higher. The list leaves out further states, from +14.0 up.", "It is a half-metal, with its gap in the majority spin. The polarisation's average reaches an edge of that gap, so the polarisation isn't a half-metal's 100% in the other spin, and the crystal may only be near one."]}}